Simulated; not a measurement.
{"film": "amorphous InGaZnO₄", "defect": "one F in place of an O", "series": "F atoms in place of O in amorphous InGaZnO₄, from site to site", "method": "Plane-wave PAW DFT in our DFT code, at the one k-point (¼, ¼, ¼) and at the film's own fixed lattice. r²SCAN found the structures, with the middle of a smooth cutoff at 330 eV in the searches and then at 540 eV. HSE06, DD-PBE0 and HISS are single points at those structures, at 510 eV. DD-PBE0 has 1/ε∞ = 0.276 of exact exchange, by the film's calculated ε∞, and HISS is a double range-separated hybrid. An even number of electrons was relaxed without spin, and then tested for a lower magnetic state in r²SCAN, but not in the hybrids. \"HSE06, relaxed\" is no single point, but has each structure converged again in HSE06. At each charge DFT relaxed starting structures about the site. Where a first round of those gave a form of the wanted sort, with an even number of electrons, a learned potential proposed more. The lowest form of that sort was taken, which needn't be the lowest in the cell. Where hops were searched, it then settled, step by step, into any lower minimum that it reaches with its charge kept, either over less than 0.2 eV or, if that minimum is no hop away, by a way no higher than its lowest hop. The film wasn't annealed about it. At +1 it's the ion F⁻ at the chosen O's site, or within 2.5 Å of it. At −1, r²SCAN searched for a form that traps two further electrons on metals, of which one lies within 4.2 Å of that site or of the ion. Where there is none, or the level (+1/−1) lies over the conduction edge, it's a shallow donor as far as this search shows, and any such trap is at most metastable. Its starts had the ion at or beside its site, so that form and level are for an ion that has had no time to diffuse away. Parting into a neutral vacancy and a distant ion is often lower, and is estimated apart, where both were calculated. That adds the vacancy's formation energy to that of the added ion that is its cell's lowest in r²SCAN, with no interaction or barrier. Charge 0 wasn't searched, since all three traps of one electron that we tested gave it to the band in a larger cell. A formation energy has the Fermi level at the same method's conduction edge, counts F from ½F₂ and O from ½O₂ at rest, and has Kumagai and Oba's correction for a charge's images. A level (q/q′) is the Fermi level at which those charges' lowest forms tie. Unless they say otherwise, levels are counted from the same method's conduction edge in the perfect cell, with its atoms at rest, so a positive one is in the band. The valence edge is that cell's highest filled level, and a level under it means that the holes would rather be in the band. Two charges' forms may lie at different places, and what is calculated from both then includes the energy of that move. The edges are from a 2×2×2 mesh through Γ. Electrons that spread over more than a quarter of the atoms are the band's, and give no value. Atoms' charges and spins, lengths and harmonic wavenumbers are r²SCAN's, the last with all but the defect's own atoms held. A free energy adds the ideal gases, those atoms' modes and an O₂'s spin states, less the chosen O's three modes for each O of the film that those atoms include or replace, and no other change in the film's vibrations or edges. To see whether the glass itself had relaxed, each of r²SCAN's forms was undone and relaxed, which can miss a gain. A form one hop away wasn't, and may include one. It's the end of a hop that was recorded, and others may end lower. In, Ga and Zn count as bonded to O, F or N within 2.65, 2.35 and 2.5 Å, and to Cl within 0.35 more. Two anions are bonded within 2.1 Å, or 2.3 with Cl. A metal's count of O leaves out an added O₂. Its bond to O is broken or made if it passes that length by 0.15 Å on both sides. Coordinates are in Å from the middle of the defect's anions, or from the O that has most of a lone hole, as are a form's distances to the chosen site and to other forms. The film's change leaves out any atom that is added or taken out, with its bonds.", "film's_making": "The film is modelled by 8 cubic, periodic and stoichiometric cells of 168 atoms, with no surface and no hydrogen of their own. A learned potential cooled each from a melt, at 10 K/ps from 1,900 to 700 K, at no pressure. r²SCAN relaxed the cells to zero pressure, though a cube keeps a shear stress of about 1 GPa, and aged them: it put a vacancy (neutral, and +2) or a proton at each O, or a hydride beside each metal atom, relaxed, undid that and relaxed again, and kept any form that was over 0.04 eV lower with no O–O or metal–metal bond. A wider search can still find lower ones. A sputtered or ALD film isn't made so, and its structure may differ.", "known_errors": "At 30 sites of ten such defects in three compositions, r²SCAN's search was repeated with up to twice the starts and other random shakes. Of their 55 forms, 51 kept their energy within 0.05 eV. The other four differed by 0.3 to 0.5 eV (20 to 35% of r²SCAN's mean gap), two each way, so a search can miss a lower form. The two that fell were among the five traps beside F or Cl, so the level (+1/−1) may well be too high, there by 0.15 eV. In cells four times as large, relaxed again in r²SCAN at the lower cutoff and with no new search, 55 formation energies moved by 0.13 eV, and 39 levels by 0.12 (root mean squares; both about 9% of that gap). Those of charged added O, of two holes and of two trapped electrons moved by up to 0.5. At the same structures, 16 r²SCAN levels differed in VASP by 0.04 eV, and 47 formation energies by 0.08 (root mean squares; 3 and 6% of that gap). From each method's conduction edge, 27 two-electron levels of added O, and of N, F or Cl in an O's place, lay on average 0.60 eV higher in r²SCAN than in the RPA with G₀W₀'s edge, and 0.42 higher in HSE06 (20 and 14% of G₀W₀'s gap). DD-PBE0's and HISS's differed from the RPA's by 2 and 4% of it (root mean squares).", "lab_check": "No energy or level of this defect in an amorphous film was compared with a measurement, so those and their trends with composition are unchecked. In crystals, the enthalpies of making ZnF₂ and GaF₃ from their metals' oxides and F₂, with O₂ given off, were compared with measured ones, at 298 K and with r²SCAN's harmonic modes. HSE06's were 2.5% off (0.05 eV for each F; a root mean square), within our bar of 0.2 eV, r²SCAN's and DD-PBE0's 3%, and HISS's 6%. In crystalline In₂O₃ and ZnO, r²SCAN's search found no form that traps further electrons. That agrees with measured films of In₂O₃ and (Mg,Zn)O, in which F is a shallow donor, though most of their F gives no carrier. HSE06's gap of amorphous InGaZnO₄ is 21% under measured ones, and DD-PBE0's and HISS's are 8 to 9% over.", "cell": {"atoms": "In24 Ga24 Zn24 O96", "side_Å": 12.93, "film's_density_g/cm³": 5.84}, "site": "cell 1, site 81 (InGa2), an O that was chosen at random, apart from its cell's others", "that_O_in_the_perfect_film": {"its_metals_(and_how_many_O_each_has)": "Ga at 1.89 Å (5 O), Ga at 1.89 Å (5 O), In at 2.20 Å (6 O)", "Bader_charge_e": -1.3, "electron's_potential_energy_over_the_mean_at_O_eV": 0.07, "atoms_within_3.5_Å_of_it_xyz": "O 0.00 0.00 0.00; Ga -1.25 -0.44 1.35; Ga -0.58 1.68 -0.65; In 2.17 -0.33 -0.07; O -1.53 1.61 1.31; O 0.44 1.55 -2.27; Zn -0.08 -2.64 -0.90; O -1.27 -2.41 0.72; O 1.53 -2.40 0.27; O -0.22 -1.11 2.83; O -0.78 -1.71 -2.45; Zn -0.40 0.19 -3.17; O 2.51 0.26 2.05; O 0.32 3.24 -0.25; Zn 0.47 -2.71 1.95; O 2.94 1.66 -0.31; O -3.29 -0.57 -0.76; O -2.26 2.22 -1.35"}, "cell's_gap_eV": {"r²SCAN": 1.29, "HSE06": 2.4, "DD-PBE0": 3.35, "HISS": 3.29, "HSE06, relaxed": 2.44}, "calculated_static_permittivity_in_the_correction": 13.1, "charges": [{"charge": "+1", "starting_structures": "22", "it_is": "a fluoride ion", "its_anions": [{"atom": "F", "its_metals_(and_how_many_O_each_has)": "Ga at 2.08 Å (4 O), Ga at 2.20 Å (4 O), In at 2.22 Å (5 O)", "Bader_charge_e": -0.8}], "from_the_chosen_site_Å": 0.2, "film's_change": {"furthest_move": "Zn by 1.04 Å", "move_over_0.5_Å": "1 Zn, 1 Ga and 2 O", "bonds_broken": "2 In–O, 1 Ga–O and 2 Zn–O", "bonds_made": "1 In–O, 2 Ga–O and 2 Zn–O"}, "atoms_within_3.5_Å_xyz": "F 0.00 0.00 0.00; Ga -1.53 -0.48 1.32; Ga -0.88 1.90 -0.68; In 2.18 -0.39 -0.16; O -1.76 1.43 0.99; O 0.21 1.53 -2.14; Zn -0.27 -2.57 -0.87; O 1.33 -2.38 0.35; O -1.62 -2.20 0.51; O -0.42 -1.00 2.76; O 2.38 0.21 1.93; O -0.97 -1.63 -2.46; Zn -0.61 0.26 -3.18; O 2.76 1.68 -0.40; Zn 0.99 0.28 3.27; O 0.07 3.46 -0.39", "its_own_atoms'_wavenumbers_cm⁻¹": [356, 284, 186], "formation_energy_eV": {"r²SCAN": -1.29, "HSE06": -1.02, "DD-PBE0": -0.61, "HISS": -0.6, "HSE06, relaxed": -0.99}, "of_which_the_images'_correction_in_r²SCAN_eV": 0.05, "to_add_for_a_free_energy_eV": {"against": "1 bar of F₂ and 0.2 bar of O₂", "100 °C": -0.07}}, {"charge": "−1", "starting_structures": "41, of which 27 shared their charge with a band, or had no bond to hold it", "it_is": "a fluoride ion, with two electrons trapped near it", "its_anions": [{"atom": "F", "its_metals_(and_how_many_O_each_has)": "Ga at 1.93 Å (4 O), In at 2.22 Å (5 O)", "Bader_charge_e": -0.8}], "trapped_electrons": {"of_the_highest_filled_level": "Zn with 3 O has 20% (and gains 0.49 e), Ga with 3 O has 19% (and gains 0.69 e)", "closest_of_those_metals": "Zn–Ga at 2.32 Å, against 2.93 in the perfect film"}, "from_the_chosen_site_Å": 0.25, "film's_change": {"furthest_move": "O by 2.64 Å", "move_over_0.5_Å": "3 O, 1 Ga and 1 Zn", "bonds_broken": "2 In–O, 1 Ga–O and 2 Zn–O", "bonds_made": "1 In–O and 4 Zn–O"}, "atoms_within_3.5_Å_xyz": "F 0.00 0.00 0.00; Ga -1.39 -0.40 1.28; In 2.19 -0.32 -0.24; O -1.57 1.51 1.64; O -1.35 -2.30 0.57; O 1.46 -2.35 0.15; Zn -0.12 -2.64 -1.01; Ga -0.97 2.08 -1.80; O -0.30 -1.06 2.71; O 2.42 0.30 1.84; O -0.87 -1.71 -2.52; Zn -0.52 0.23 -3.12; O 0.18 3.11 -0.72; Zn 0.43 -2.70 1.90; O 2.82 1.72 -0.53; Zn 1.15 0.08 3.29", "its_own_atoms'_wavenumbers_cm⁻¹": [376, 254, 191], "trapped_electrons'_Kohn–Sham_level_from_the_conduction_edge_eV": {"r²SCAN": -0.69, "HSE06": -1.35, "DD-PBE0": -2.22, "HISS": -1.96, "HSE06, relaxed": -1.38}, "formation_energy_eV": {"r²SCAN": 0.65, "HSE06": 0.54, "DD-PBE0": 0.13, "HISS": 0.26, "HSE06, relaxed": 0.51}, "of_which_the_images'_correction_in_r²SCAN_eV": 0.06, "to_add_for_a_free_energy_eV": {"against": "1 bar of F₂ and 0.2 bar of O₂", "100 °C": -0.07}}], "between_the_charges'_forms_in_r²SCAN_Å": {"+1 and −1": 0.2}, "levels_from_the_conduction_edge_eV": {"(+1/−1)": {"r²SCAN": 0.97, "HSE06": 0.78, "DD-PBE0": 0.37, "HISS": 0.43, "HSE06, relaxed": 0.75}}, "stablest_of_these_charges_at_the_conduction_edge,_before_any_hop": {"r²SCAN": "+1", "HSE06": "+1", "DD-PBE0": "+1", "HISS": "+1", "HSE06, relaxed": "+1"}, "those_methods_agree_on_it": true, "formation_energy_of_this_site's_bare_vacancy,_before_any_settling_elsewhere,_by_charge_eV": {"+2": {"DD-PBE0": 3.91, "HISS": 4.19, "HSE06, relaxed": 3.15}, "0": {"r²SCAN": 4.02, "HSE06": 3.85, "DD-PBE0": 3.91, "HISS": 4.28, "HSE06, relaxed": 3.85}}, "energy_of_filling_it_from_½F₂,_with_electrons_at_the_conduction_edge_eV": {"from charge 0 to +1": {"r²SCAN": -5.3, "HSE06": -4.87, "DD-PBE0": -4.52, "HISS": -4.88, "HSE06, relaxed": -4.84}, "from charge +2 to +1": {"DD-PBE0": -4.52, "HISS": -4.79, "HSE06, relaxed": -4.14}}, "if_it_parts_into_that_vacancy_and_a_distant_ion": {"added_ions_compared_in_this_cell": 4, "formation_energy_of_the_lowest_at_−1_eV": {"r²SCAN": -3.34, "HSE06": -3.35, "DD-PBE0": -3.8, "HISS": -4.0, "HSE06, relaxed": -3.39}, "its_sum_with_the_neutral_vacancy's_eV": {"r²SCAN": 0.68, "HSE06": 0.5, "DD-PBE0": 0.11, "HISS": 0.27, "HSE06, relaxed": 0.46}, "that_sum_over_the_searched_form_at_−1_eV": {"r²SCAN": 0.02, "HSE06": -0.04, "DD-PBE0": -0.03, "HISS": 0.02, "HSE06, relaxed": -0.04}, "level_(+1/−1)_with_that_sum,_from_the_conduction_edge_eV": {"r²SCAN": 0.98, "HSE06": 0.76, "DD-PBE0": 0.36, "HISS": 0.44, "HSE06, relaxed": 0.73}}, "notes": ["At charge +1, this is the form into which it settled while its hops were searched, 0.17 eV under the first search's lowest in r²SCAN. ", "At charge +1, the film doesn't go back once the defect is undone, but in r²SCAN stays 0.10 eV over where it began.", "In r²SCAN, HSE06, DD-PBE0, HISS and relaxed HSE06 it's a shallow donor here, unless the ion can leave its site behind, and this form at −1 is at most metastable."], "note_on_the_runs": "A run of rough relaxations has up to four, with the time of all and the steps of the longest.", "run_times": ["rough r²SCAN relaxations of a search, in our DFT code, 36 runs (168 atoms): 51 to 3,369 s each on 4 vCPUs (AMD EPYC, Intel Xeon).", "relaxations with a learned potential, and not DFT (168 atoms): 6 s on one shared H100.", "r²SCAN relaxation and single point, in our DFT code, 6 runs (168 atoms): 164 to 509 s each on 8 vCPUs (AMD EPYC, Intel Xeon).", "single points in HSE06, DD-PBE0, HISS, with the search for lower states, in our DFT code, 3 runs (168 atoms): 42 to 57 s each on one H100.", "HSE06 relaxation and single point, in our DFT code, 3 runs (168 atoms): 23 to 41 s each on one H100.", "r²SCAN force constants by finite differences, in our DFT code, 4 runs (168 atoms): 178 to 668 s each on 8 vCPUs (AMD EPYC, Intel Xeon).", "the molecule F₂ in each method, with its modes, in our DFT code (2 atoms): 120 s on 8 vCPUs (AMD EPYC).", "the molecule O₂ in each method, in our DFT code (2 atoms): 231 s on 8 vCPUs (AMD EPYC).", "single points in HSE06, DD-PBE0, HISS, with the search for lower states, in our DFT code (168 atoms): 60 s on one H200.", "HSE06 relaxation and single point, in our DFT code (168 atoms): 20 s on one H200.", "single points in r²SCAN, HSE06, DD-PBE0, HISS, with the search for lower states, in our DFT code (168 atoms): 117 s on one H200.", "single points in HSE06, with the search for lower states, in our DFT code (168 atoms): 53 s on one H200."]}